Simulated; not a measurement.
{"formula": "VCl5", "space_group": "P-1", "property": "lattice thermal conductivity", "of": {"temperature_K": 600}, "method": {"name": "the phonons' Boltzmann equation with three-phonon, four-phonon and isotope scattering, and wave-like tunnelling between branches, on forces from r²SCAN+rVV10", "program": "The DFT code, phono3py 4.13 and FourPhonon 1.3, with our own scripts for the force constants", "known_error": "In our tests near 300 K, some in PBEsol, crystals that were too anharmonic for this method or had imaginary modes came out at 0.3 to 4 times the measured value."}, "notes": ["An element's sites are numbered in the order in which the structure lists them.", "Wavevectors q are in the reciprocal axes of the conventional cell."], "caution": "Some of these results are doubtful; see the notes after them.", "structure": {"cell": {"a": 5.955, "b": 6.464, "c": 8.776, "alpha": 108.9, "beta": 90.97, "gamma": 116.07}, "sites": [["V", "2i", 0.1074, 0.2239, 0.224], ["Cl", "2i", 0.0738, 0.8161, 0.5698], ["Cl", "2i", 0.1192, 0.6221, 0.8503], ["Cl", "2i", 0.2409, 0.1839, 0.956], ["Cl", "2i", 0.3043, 0.0117, 0.2485], ["Cl", "2i", 0.4436, 0.5756, 0.3306]], "relaxed_in": "r²SCAN+rVV10", "starting_structure": "a calculated one from the Materials Project"}, "values": {"conductivity_W_per_m_K": null}, "ground_state": {"method": "r²SCAN+rVV10", "program": "dft", "energy_above_hull_meV_per_atom": 0, "magnetic_order": "none"}, "notes_on_the_results": {"notes": ["The conductivity isn't settled, since at 600 K the calculated widths of its phonons are on average 13.3% of their frequencies, and we trust this perturbation theory only up to 8%. Without four-phonon scattering, whose calculated rates are unsure once they are so high, the mean width would be 7.5%. The fitted force constants give no imaginary phonon.", "Much of the heat would pass by tunnelling between modes, which this method overestimates in a crystal of weakly bound layers, chains or molecules. The solution itself came to 0.39 W/(m K), as a mean over directions. That and the figures below may be far off, and count as no values. In our tests, crystals that were too anharmonic mostly came out at 0.4 to 0.9 times their measured conductivities, but CuI at 4 times. The force constants were fitted to the forces in 142 randomly displaced supercells, with Born charges found by perturbation theory with r²SCAN.", "By direction, the solution came to 0.36 W/(m K) along a, 0.40 along b and 0.41 along c, and its principal values are 0.34, 0.40 and 0.44. The lowest lies 25° from the normal to b and c. The lowest isn't settled, since much of it is tunnelling between modes, which this method overestimates across weakly bound layers or chains. The middle principal value, 0.40, may be too high, since 52% of it is tunnelling between modes, which this method overestimates across weakly bound chains or molecules.", "The heat capacity is 1.72 MJ/(m³ K). In displacements as large as classical thermal motion's, the cubic forces are 24% of the harmonic ones. The strongest bonds set that figure, which says little of a loosely held atom. Over all the modes, most of which carry little heat, the phonons' widths are on average 13.3% of their frequencies, and would be 7.5% without four-phonon scattering. Four-phonon collisions make 28% of the scattering of those that carry the heat.", "Half of the heat is carried by phonons below 33 cm⁻¹, and nine tenths below 215, in a spectrum that reaches 459 and whose widest gap runs from 257 to 333. Half is carried by free paths of over 2.6 nm, in modes that hold 1.1% of the heat capacity. Half is carried by phonons that are faster than 1.7 km/s, and half by those that live longer than 1.4 ps. These medians follow whichever modes still carry the heat, so more scattering can raise them.", "By frequency, in steps of 50 cm⁻¹ from zero, the shares of the heat are 77, 10, 1, 2, 1, 0, 0, 3 and 6%. By branch, counted from the lowest at each wavevector, the first 6 carry 22, 31, 24, 4, 3 and 1%, and the other 30 together 15%.", "These are the 8 modes with the largest shares of the heat on this mesh of 693 wavevectors, each with its number of equivalent wavevectors, its frequency, speed and lifetime, and their joint share: branch 3 at q = (0, 0, 1/7), ×2, 20 cm⁻¹, 3.3 km/s, 3.9 ps, 1.8%; branch 3 at q = (1/11, 0, 0), ×2, 17 cm⁻¹, 3.0 km/s, 4.8 ps, 1.8%; branch 2 at q = (0, 0, 1/7), ×2, 11 cm⁻¹, 2.0 km/s, 9.1 ps, 1.6%; branch 2 at q = (1/11, 0, 0), ×2, 10 cm⁻¹, 2.0 km/s, 9.3 ps, 1.5%; branch 3 at q = (0, 1/9, 0), ×2, 21 cm⁻¹, 3.0 km/s, 3.7 ps, 1.4%; branch 2 at q = (0, 1/9, 0), ×2, 15 cm⁻¹, 2.2 km/s, 6.2 ps, 1.4%; branch 3 at q = (1/11, −1/9, 0), ×2, 20 cm⁻¹, 3.0 km/s, 3.2 ps, 1.3%; branch 3 at q = (0, 1/9, −1/7), ×2, 23 cm⁻¹, 3.1 km/s, 2.7 ps, 1.2%. The modes nearest Γ also stand for the longer waves that the mesh misses, so their shares, and those of the lowest frequencies, depend on the mesh. The four-phonon rates are sampled at random, so the lifetime and share of a mode that is scattered mostly that way can be far off.", "It would be 25% higher without four-phonon scattering, the same with one isotope of each element, and the same by relaxation times, which treat every collision as resisting the flow. Tunnelling between modes gives 56% of it, or 0.22 W/(m K), which is left out of the shares of the heat above. Our own correction for the longest sound waves, which phono3py's mesh samples poorly, gives 5% of the conductivity. In grains of 100 nm, whose walls scatter every phonon, it is 0.39 W/(m K), or 100% as much. That includes 0.22 W/(m K) of tunnelling, which was calculated again with the walls' scattering added to the modes' widths. Of the heat in those grains, tunnelling aside, half is carried below 34 cm⁻¹ and nine tenths below 237, and the lowest three branches carry 76%. Tunnelling isn't calculated again for the mean values without four-phonon scattering and with one isotope of each element, but is held at 0.22 W/(m K).", "By the fitted force constants, the lowest optical mode at Γ is 46 cm⁻¹, with 62% of its kinetic energy on Cl (19% on Cl1 and 17% on Cl5) and 38% on V; and the lowest mode of the waves that double the cell, at q = (0, 0, 1/2), is 29 cm⁻¹, with 77% of its kinetic energy on Cl (17% on Cl4 and 16% on Cl3) and 23% on V. Under 40 cm⁻¹ the fit can be off by tens of cm⁻¹, and can hide a weak instability. A mode can be low because its atoms are heavy, so these shares needn't show which atom is held most loosely.", "At 600 K its phonons are strongly damped. Heat then also shifts their frequencies, which is left out, and can change the value by a third or more.", "A separate calculation of its harmonic spectrum, by frozen waves, found no imaginary mode at its own wavevectors.", "The remaining notes are on the crystal's structure and ground state.", "In our tests on crystals of molecules, so narrow a gap in r²SCAN+rVV10 was typically 25 to 40% narrower than HSE06's."]}, "run_times": {"this_property": ["Drawing of randomly displaced supercells: 1 s on 4 vCPUs (AMD EPYC).", "r²SCAN+rVV10 single point, 146 runs: from 6 s (36 atoms, 6 k-points) to 21 s (60 atoms, 4 k-points) on 16 vCPUs, summing to 25 min.", "r²SCAN DFPT permittivity and Born charges with their ground state (12 atoms, 90 k-points, further k-points of its own for the field's response): 39 s on 16 vCPUs (AMD EPYC).", "phono3py and FourPhonon, phonon Boltzmann transport with three-phonon scattering and randomly sampled four-phonon processes, after a fit of force constants to given forces (12 atoms, 693 three-phonon q-points): 9.9 min on 16 vCPUs (AMD EPYC).", "Together these used 9.5 vCPU-hours."]}}